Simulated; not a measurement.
{"formula": "CuI", "space_group": "P6_3mc", "property": "dielectric response", "method": {"name": "r²SCAN perturbation theory for the field, and r²SCAN+rVV10 finite displacements for the vibrations, at 0 K", "program": "dft", "known_error": "In our tests against measurements, in r²SCAN, electronic permittivities over 5, in transition metals' compounds, were typically 16% too high (12 crystals), and static ones under 20 in those compounds were 13% off (10, mostly measured at room temperature)."}, "notes": ["Our six compounds of Cu had electronic permittivities 15 to 38% too high.", "The indices and the reflectance, at normal incidence, hold well below the gap and above the vibrations, and the polarisability is by Clausius and Mossotti's relation. A single permittivity is a mean over directions, and the single index and the reflectance follow from the mean electronic permittivity. The principal indices are listed lowest first, and the birefringence is their spread.", "Tensors have x along a and y in the plane of a and b, and a Born tensor is that of the atom at its site's listed position, with a row for each direction of the field.", "The listed frequencies are harmonic, at Γ and transverse, with each degenerate set given once. Stability away from Γ wasn't calculated.", "The static permittivity is for a cell that keeps its shape, so it leaves out any part from a piezoelectric strain.", "The values leave out spin–orbit coupling.", "The remaining notes are on the crystal's structure and ground state.", "r²SCAN binds monovalent Cu in halides too weakly against divalent Cu and the metal, by 0.3 to 0.5 eV for each Cu atom in our tests against measurement. So it makes the real CuCl, CuBr and CuI unstable, and halides with less Cu too stable.", "r²SCAN+rVV10 puts Cu's and Ag's filled d levels too high, so such a compound's gap is typically 1 to 2 eV too narrow, and can close.", "With spin–orbit coupling a gap in r²SCAN+rVV10 is usually too narrow, so it needn't be nearer the real one than the gap without."], "caution": "The crystal's structure or ground state is in some doubt; see the notes after the results.", "structure": {"cell": {"a": 4.212, "c": 6.958}, "sites": [["Cu", "2b", "1/3", "2/3", 0], ["I", "2b", "1/3", "2/3", 0.3711]], "relaxed_in": "r²SCAN+rVV10", "starting_structure": "a calculated one from the Materials Project"}, "values": {"static_permittivity": 6.7, "electronic_permittivity": 5.68, "ionic_permittivity": 1.02, "refractive_index": 2.38, "principal_refractive_indices": [2.373, 2.373, 2.403], "birefringence": 0.031, "reflectance_below_the_gap": 0.167, "electronic_polarisability_Å3_per_formula_unit": 7.78, "static_permittivity_tensor": [[6.63, 0, 0], [0, 6.63, 0], [0, 0, 6.83]], "electronic_permittivity_tensor": [[5.63, 0, 0], [0, 5.63, 0], [0, 0, 5.78]], "born_charges_e": [{"site": "Cu", "mean": 0.96, "tensor": [[0.94, 0, 0], [0, 0.94, 0], [0, 0, 1.0]]}, {"site": "I", "mean": -0.96, "tensor": [[-0.94, 0, 0], [0, -0.94, 0], [0, 0, -1.0]]}], "infrared_active_frequencies_cm-1": [139, 143], "permittivity_that_each_adds": [0.67, 0.35], "other_optical_frequencies_cm-1": [35, 112, 141, 153], "highest_polar_longitudinal_frequency_cm-1": 156}, "measured": ["Measured on CuI (F-43m): electronic permittivity 4.84.", "Measured on CuI (zincblende, F-43m): electronic permittivity 5.5.", "Measured on CuI (zinc blende (gamma), F-43m): highest zone-centre phonon 133.3 cm⁻¹ (single crystal, 10 K, first-order Raman scattering).", "Measured on CuI (F-43m): highest zone-centre phonon 133 cm⁻¹ (single crystal, 80 K, Raman).", "Measured on CuI (F-43m): highest zone-centre phonon 126 cm⁻¹ (300 K, inelastic neutron scattering).", "Measured on CuI (F-43m): refractive index 2.346 (at 589 nm, 298 K).", "Measured on CuI (cubic, F-43m): refractive index 2.346 (at 589 nm).", "Measured on CuI (F-43m): static permittivity 6.5 (experimental value quoted from Hanson et al.).", "Measured on CuI (phase not stated): static permittivity 6.5 (4 K).", "Measured on CuI (zinc blende, F-43m): zone-centre LO phonon 147 cm⁻¹ (190 K, Raman).", "Measured on CuI (zincblende, F-43m): zone-centre LO phonon 18.7 meV (4 K).", "Measured on CuI (phase not stated): zone-centre LO phonon 151 cm⁻¹ (40 K)."], "ground_state": {"method": "r²SCAN+rVV10", "program": "dft", "energy_above_hull_meV_per_atom": 28, "magnetic_order": "none"}, "notes_on_the_results": {"notes": ["Of the 1.02 that the ions add to the mean permittivity, 0.67 comes from the vibration at 139 cm⁻¹ (kinetic energy 67% Cu and 33% I) and 0.35 from that at 143 cm⁻¹ (67% Cu and 33% I). The polar vibrations' mean frequency, weighted by what each adds and taken over inverse squares, is 141 cm⁻¹.", "The lowest optical vibration's kinetic energy is 59% I and 41% Cu, and the highest one's 63% I and 37% Cu.", "The remaining notes are on the crystal's structure and ground state.", "Another structure of this formula, one from the Materials Project in space group P3m1, lies 14 meV per atom below the crystal."]}, "run_times": {"this_property": ["r²SCAN+rVV10 finite-difference Γ-point phonons with their ground state (4 atoms, 196 k-points): 32 s on 4 vCPUs (AMD EPYC).", "r²SCAN DFPT permittivity and Born charges with their ground state (4 atoms, 196 k-points, further k-points of its own for the field's response): 34 s on 4 vCPUs (AMD EPYC).", "Together these used 4.4 vCPU-minutes."]}}